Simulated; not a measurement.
{"material": "amorphous SiO₂/largely crystalline HfO₂ with an oxide layer of 75% Li and 25% Pr", "family": "dipole layers between amorphous silica and largely crystalline hafnia", "design": {"dopant": "Pr", "codopant": "Li", "share": 75}, "added_cations_1e14_per_cm2": {"Li": 5.44, "Pr": 1.81}, "method": "Learned potentials made this structure. NEP89 quenched the two films, and PET-MAD relaxed them, and then, with every mass set to 25 u, melted the middle of the stack at 5000 K, held it at 3200 K for 4.5 ps, cooled it to 1400 K in 9 ps and then to 100 K, and relaxed it. r²SCAN in our DFT code at 500 eV (PAW, Γ point, dipole correction) then relaxed it for up to 12 steps, towards 0.12 eV/Å. Atoms tagged 0 stayed where the potentials put them, and those tagged 2 moved as one body. The undoped stacks' and crystalline oxides' values were calculated beforehand in our DFT code, with the same PAW files. A threshold shift is the vacuum step of a blank, which is the same stack with a layer of HfO₂, less this stack's. The learned potential is poor for open 4f shells, so it melted La in place of Pr, and only the DFT relaxation tells the two apart. There Pr is trivalent, with its 4f electrons held in the core, so their levels are left out of the gap.", "check_against_measurements": "This method missed its check: for six elements, differences between mean shifts were 0.32 V off, where 0.25 was allowed and predicting no change gives 0.44. That supports a large change's direction, and not its size. The other quantities are unchecked. No measured shift was compared for Li. No measured shift was compared for Pr.", "limits": "There is no silicon channel, gate metal or fixed charge, and the layer was put at the interface by hand. The potentials have no explicit long-range electrostatics. PET-MAD's energies favour large dipoles more than r²SCAN's do, so it probably exaggerates differences between layers. The slab's free faces can set its gap. The melt's height is fixed by an assumed volume for each oxide, which the added thickness mostly repeats.", "note": "This is one small glass. Its step scatters from glass to glass by 0.6 to 1.2 V, depending on the layer, so only the mean of many is a prediction. A state's shares are as our DFT code divides it among the atoms, and another division would give other shares.", "caution": "Some of these results are doubtful; see the notes after them.", "zero_of_the_shifts": "The blank only adds HfO₂ to HfO₂, which should shift nothing, yet its vacuum step lies 0.26 ± 0.05 V from that of the stack with no layer, for an unknown cause. So the zero of these shifts is unsure by about that much, and those from the blank were mostly more negative than the measured ones.", "threshold_shift_of_all_cells_V": {"mean": -0.906, "standard_error": 0.068, "cells": 128, "mean_from_the_stack_with_no_layer": -0.641}, "r2SCAN": {"vacuum_step_hafnia_less_silica_eV": -2.262, "slab_gap_eV": 3.486, "highest_filled_state_shares": {"Si": 0.04, "O": 0.93, "Hf": 0.0, "Li": 0.02, "Pr": 0.01}, "lowest_empty_state_shares": {"Si": 0.0, "O": 0.4, "Hf": 0.6, "Li": 0.0, "Pr": 0.0}, "threshold_shift_V": 0.782, "largest_force_left_eV_per_angstrom": 0.098, "dopants": {"Li": {"effective_coordination_number": 2.9, "oxygen_bond_angstrom": 1.931, "share_of_its_oxygens_on_Si": 0.5, "share_of_its_oxygens_on_Hf": 0.56}, "Pr": {"effective_coordination_number": 4.99, "oxygen_bond_angstrom": 2.405, "share_of_its_oxygens_on_Si": 0.6, "share_of_its_oxygens_on_Hf": 0.7}}, "Si_O_Si_bridges": 40, "oxygens_on_one_Si": 16, "O_O_bonds": 0}, "structure_from_the_learned_potentials": {"cell_angstrom": [10.5, 10.5, 28.0], "elements": "Si O Si O O O O O O Si O O Si O O O Si O O O Si O O O Si O O O O O Si O Si Si Si Si Si Si O O O O O Si Si O O O Si O O Si O Si Si O O Si O Si O O O O Si O O O O O Si O O Hf O O O O O O O O Hf Hf O Hf O O Hf O O O O O O O O O Hf Hf Hf Hf Hf Hf Hf O Hf O O O O O Hf Hf Hf Hf O O O Hf O O O Hf O O O Hf O O O O O Hf Hf O O O O Hf O Hf O O O O Li Li Pr O Pr Li O O Li O Li Li", "tags": "00101001100001000111111100000101000011100011011011010110011001000110111021122122111211212121211222121211122111121121221122221122221212211212122111111111111111", "positions_angstrom": [[4.132, 8.754, 5.992], [2.688, 8.373, 5.291], [1.066, 8.981, 13.267], [7.721, 10.191, 6.354], [8.831, 3.849, 13.354], [3.812, 10.216, 6.6], [1.936, 1.716, 6.111], [3.924, 3.205, 10.127], [6.451, 0.288, 12.471], [5.612, 3.394, 6.704], [0.353, 2.418, 8.201], [10.269, 0.332, 6.707], [8.254, 7.881, 8.528], [9.397, 3.079, 10.308], [8.756, 3.938, 7.963], [3.432, 5.638, 8.411], [9.342, 2.672, 8.794], [1.793, 1.612, 10.778], [3.976, 8.276, 12.909], [6.602, 1.962, 15.332], [3.969, 7.314, 11.603], [6.188, 4.959, 10.259], [2.236, 1.926, 15.339], [1.301, 6.304, 9.932], [0.407, 1.832, 6.662], [3.043, 1.366, 8.38], [9.001, 9.326, 8.511], [4.945, 4.82, 6.281], [0.233, 7.231, 5.612], [0.946, 8.01, 11.957], [9.237, 6.753, 6.051], [3.469, 7.739, 10.086], [8.638, 3.799, 6.336], [2.546, 6.866, 9.036], [3.883, 5.871, 6.856], [1.753, 7.31, 6.138], [1.258, 6.48, 11.547], [6.784, 5.056, 17.657], [4.326, 0.733, 10.734], [9.83, 2.774, 5.835], [2.514, 5.866, 5.96], [5.71, 3.415, 8.309], [9.907, 1.036, 12.212], [1.01, 2.789, 14.651], [7.04, 8.724, 6.134], [8.399, 7.179, 16.934], [9.365, 6.368, 14.227], [8.46, 1.379, 8.316], [5.523, 3.527, 9.896], [10.066, 9.243, 13.832], [4.424, 7.41, 6.881], [9.17, 5.361, 12.981], [5.634, 8.903, 5.33], [6.886, 6.268, 10.897], [0.991, 1.245, 12.184], [9.16, 6.843, 7.674], [8.917, 5.226, 5.623], [3.232, 1.704, 9.981], [7.766, 7.227, 9.919], [3.354, 1.25, 6.812], [6.888, 8.104, 7.656], [0.114, 5.45, 12.088], [7.098, 3.296, 6.039], [4.581, 2.198, 6.3], [8.854, 0.055, 7.466], [4.66, 2.227, 12.922], [6.321, 2.451, 10.862], [1.863, 7.658, 7.758], [7.9, 5.939, 12.103], [5.588, 7.06, 11.5], [5.435, 1.363, 11.81], [8.114, 7.74, 5.388], [9.154, 1.568, 22.655], [6.876, 1.806, 17.259], [10.274, 1.806, 15.128], [6.345, 1.565, 22.705], [9.155, 5.07, 22.653], [0.191, 4.836, 18.405], [1.415, 3.316, 20.894], [3.91, 8.566, 22.656], [7.87, 8.884, 15.153], [0.076, 1.46, 18.208], [9.665, 7.931, 15.395], [10.449, 10.315, 22.282], [5.394, 7.954, 15.49], [3.96, 3.176, 18.56], [3.905, 1.573, 22.651], [5.909, 6.409, 17.994], [7.782, 1.567, 21.182], [2.776, 8.509, 19.109], [3.946, 6.816, 20.696], [3.179, 3.789, 16.886], [9.161, 8.568, 22.656], [5.911, 3.702, 18.088], [0.412, 6.905, 16.886], [3.902, 5.07, 22.657], [6.344, 5.066, 22.706], [3.94, 3.323, 20.696], [3.676, 7.314, 14.792], [5.199, 6.817, 22.282], [6.793, 8.449, 16.92], [2.534, 5.068, 21.18], [9.518, 3.163, 18.618], [9.564, 6.865, 18.542], [4.06, 7.022, 18.561], [6.665, 3.317, 20.893], [10.452, 6.817, 22.278], [0.99, 4.267, 15.343], [4.942, 1.386, 17.835], [8.085, 1.579, 19.102], [10.151, 9.78, 16.616], [9.191, 3.316, 20.699], [1.664, 5.218, 17.019], [0.976, 0.774, 16.553], [7.782, 5.067, 21.182], [3.755, 10.32, 18.521], [9.194, 10.315, 20.698], [1.095, 5.067, 22.703], [5.104, 8.859, 18.104], [9.174, 10.123, 18.559], [1.095, 1.566, 22.709], [6.351, 8.568, 22.708], [6.668, 10.316, 20.89], [5.194, 3.317, 22.28], [4.361, 5.551, 14.44], [2.481, 10.1, 17.041], [6.67, 6.818, 20.895], [5.202, 10.315, 22.28], [1.418, 10.317, 20.894], [3.945, 10.314, 20.699], [8.488, 3.056, 17.008], [9.195, 6.818, 20.696], [2.817, 6.173, 12.024], [2.537, 8.568, 21.182], [2.531, 1.567, 21.183], [2.761, 1.619, 19.092], [2.984, 5.163, 18.983], [1.421, 6.819, 20.888], [7.925, 8.516, 19.022], [10.445, 3.316, 22.282], [10.461, 8.59, 18.906], [7.786, 8.567, 21.183], [1.101, 8.565, 22.705], [7.505, 10.376, 17.256], [8.027, 5.078, 18.827], [3.066, 6.758, 16.79], [8.276, 2.836, 11.658], [8.236, 3.829, 15.253], [8.42, 0.51, 13.981], [6.924, 4.971, 16.066], [4.522, 3.2, 14.863], [6.201, 6.153, 14.878], [1.251, 2.683, 13.031], [1.712, 10.424, 12.858], [1.416, 8.494, 17.645], [1.727, 8.15, 14.512], [0.322, 3.654, 11.267], [5.66, 9.156, 12.96]]}, "structure_after_r2SCAN": {"cell_angstrom": [10.5, 10.5, 28.0], "elements": "Si O Si O O O O O O Si O O Si O O O Si O O O Si O O O Si O O O O O Si O Si Si Si Si Si Si O O O O O Si Si O O O Si O O Si O Si Si O O Si O Si O O O O Si O O O O O Si O O Hf O O O O O O O O Hf Hf O Hf O O Hf O O O O O O O O O Hf Hf Hf Hf Hf Hf Hf O Hf O O O O O Hf Hf Hf Hf O O O Hf O O O Hf O O O Hf O O O O O Hf Hf O O O O Hf O Hf O O O O Li Li Pr O Pr Li O O Li O Li Li", "tags": "00101001100001000111111100000101000011100011011011010110011001000110111021122122111211212121211222121211122111121121221122221122221212211212122111111111111111", "positions_angstrom": [[4.132, 8.754, 5.992], [2.688, 8.373, 5.291], [1.018, 8.992, 13.141], [7.721, 10.191, 6.354], [8.826, 3.814, 13.265], [3.812, 10.216, 6.6], [1.936, 1.716, 6.111], [3.905, 3.203, 10.125], [6.448, 0.282, 12.396], [5.612, 3.394, 6.704], [0.353, 2.418, 8.201], [10.269, 0.332, 6.707], [8.254, 7.881, 8.528], [9.416, 3.101, 10.299], [8.756, 3.938, 7.963], [3.432, 5.638, 8.411], [9.342, 2.672, 8.794], [1.782, 1.574, 10.698], [3.927, 8.37, 12.822], [6.585, 1.997, 15.166], [3.951, 7.366, 11.558], [6.1, 4.996, 10.255], [2.203, 1.978, 15.164], [1.313, 6.255, 9.903], [0.407, 1.832, 6.662], [3.043, 1.366, 8.38], [9.001, 9.326, 8.511], [4.945, 4.82, 6.281], [0.233, 7.231, 5.612], [0.923, 8.037, 11.821], [9.237, 6.753, 6.051], [3.461, 7.77, 10.05], [8.638, 3.799, 6.336], [2.546, 6.866, 9.036], [3.883, 5.871, 6.856], [1.753, 7.31, 6.138], [1.241, 6.488, 11.5], [6.741, 5.072, 17.465], [4.347, 0.708, 10.656], [9.83, 2.774, 5.835], [2.514, 5.866, 5.96], [5.71, 3.415, 8.309], [9.848, 1.004, 12.076], [0.955, 2.812, 14.482], [7.04, 8.724, 6.134], [8.363, 7.208, 16.759], [9.35, 6.335, 14.14], [8.46, 1.379, 8.316], [5.499, 3.538, 9.884], [10.004, 9.227, 13.667], [4.424, 7.41, 6.881], [9.15, 5.328, 12.903], [5.634, 8.903, 5.33], [6.847, 6.282, 10.879], [0.927, 1.236, 12.062], [9.16, 6.843, 7.674], [8.917, 5.226, 5.623], [3.235, 1.694, 9.957], [7.748, 7.232, 9.917], [3.354, 1.25, 6.812], [6.888, 8.104, 7.656], [0.101, 5.458, 12.037], [7.098, 3.296, 6.039], [4.581, 2.198, 6.3], [8.854, 0.055, 7.466], [4.585, 2.179, 12.825], [6.315, 2.468, 10.841], [1.863, 7.658, 7.758], [7.853, 5.907, 12.073], [5.576, 7.111, 11.501], [5.422, 1.351, 11.744], [8.114, 7.74, 5.388], [9.125, 1.589, 22.45], [6.843, 1.814, 17.084], [10.242, 1.801, 14.965], [6.316, 1.586, 22.5], [9.126, 5.091, 22.448], [0.16, 4.837, 18.225], [1.386, 3.337, 20.689], [3.881, 8.587, 22.451], [7.823, 8.885, 14.953], [0.06, 1.477, 18.011], [9.647, 7.929, 15.235], [10.42, 10.336, 22.077], [5.356, 7.946, 15.302], [3.928, 3.197, 18.364], [3.876, 1.594, 22.446], [5.867, 6.417, 17.818], [7.753, 1.588, 20.977], [2.743, 8.537, 18.907], [3.917, 6.836, 20.492], [3.157, 3.823, 16.702], [9.131, 8.589, 22.451], [5.883, 3.714, 17.909], [0.378, 6.923, 16.723], [3.873, 5.091, 22.452], [6.315, 5.087, 22.502], [3.91, 3.344, 20.491], [3.628, 7.308, 14.64], [5.17, 6.838, 22.077], [6.759, 8.468, 16.708], [2.504, 5.089, 20.975], [9.487, 3.168, 18.415], [9.528, 6.882, 18.352], [4.025, 7.048, 18.36], [6.636, 3.338, 20.688], [10.422, 6.838, 22.073], [0.934, 4.287, 15.182], [4.903, 1.414, 17.627], [8.056, 1.594, 18.904], [10.131, 9.791, 16.433], [9.162, 3.336, 20.494], [1.62, 5.228, 16.848], [0.956, 0.785, 16.361], [7.752, 5.088, 20.977], [3.724, 10.336, 18.305], [9.165, 10.336, 20.493], [1.066, 5.088, 22.498], [5.067, 8.88, 17.896], [9.151, 10.135, 18.351], [1.065, 1.587, 22.504], [6.322, 8.589, 22.503], [6.639, 10.337, 20.685], [5.165, 3.338, 22.075], [4.331, 5.558, 14.284], [2.472, 10.113, 16.816], [6.641, 6.839, 20.69], [5.173, 10.336, 22.075], [1.389, 10.338, 20.689], [3.915, 10.334, 20.494], [8.45, 3.079, 16.824], [9.165, 6.839, 20.491], [2.803, 6.224, 12.011], [2.508, 8.589, 20.977], [2.502, 1.588, 20.978], [2.728, 1.637, 18.884], [2.943, 5.183, 18.794], [1.392, 6.84, 20.683], [7.895, 8.546, 18.832], [10.416, 3.336, 22.077], [10.426, 8.606, 18.726], [7.757, 8.588, 20.978], [1.072, 8.586, 22.5], [7.486, 10.394, 17.054], [7.985, 5.102, 18.625], [3.014, 6.775, 16.614], [8.303, 2.775, 11.614], [8.142, 3.798, 15.081], [8.38, 0.484, 13.843], [6.863, 4.991, 15.876], [4.529, 3.233, 14.739], [6.164, 6.168, 14.665], [1.165, 2.704, 12.866], [1.657, 10.446, 12.792], [1.384, 8.511, 17.444], [1.646, 8.134, 14.386], [0.377, 3.698, 11.166], [5.703, 9.106, 12.876]]}, "notes_on_the_results": {"known_limit": "Where our DFT code holds a lanthanide's 4f shell in the core, it uses pslibrary's PAW files with an added f projector. That projector was set by agreement with VASP, so a repeat in VASP isn't wholly independent. "}, "run_times": ["melt and quench of 2 cells with the learned potential PET-MAD, 64 runs (158 atoms): 2,025 to 6,160 s each on 4 vCPUs (AMD EPYC, Intel Xeon).", "r²SCAN relaxation in our DFT code, 128 runs (158 atoms): 114 to 981 s each on 16 vCPUs (AMD EPYC, Intel Xeon).", "HSE06 single point in our DFT code, 4 runs (158 atoms): 711 to 928 s each on 16 vCPUs (Intel Xeon)."]}